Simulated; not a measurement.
{"material": "amorphous Si₂₃Sb₅S₆₂Te₁₀", "nominal_atomic_percent": {"S": 62.0, "Sb": 5.0, "Si": 23.0, "Te": 10.0}, "how_its_cells_were_made": "A learned potential (a NEP) cooled 6 melts of about 100 atoms (starting temperature 1200 K) at 0.7 K/ps, under 0.3 GPa, and another, PET-MAD, annealed them. VASP, in r²SCAN+rVV10 without spin, then relaxed each glass's atoms and volume at 0 K. The melts were cooled under a load, which was chosen to bring six trial glasses near their measured densities. So fast a quench leaves more disorder than a real glass has, and the composition may really crystallise or unmix.", "cells": 6, "density": {"method": "The volume that VASP's r²SCAN+rVV10 gave after the learned potential's quench.", "known_error": "It was about 4% under the measured density in 32 chalcogenide glasses and films.", "g_per_cm3": 2.61}, "thermal_conductivity": {"method": "Calculated by the harmonic theory of Allen and Feldman, in r²SCAN+rVV10 without spin, by our plane-wave PAW DFT code. That relaxed each cell's atoms again at its volume, to 0.003 eV/Å, and found its force constants by perturbation theory, at 300 eV and Γ. They were interpolated to 4×4×4 wavevectors, with the long-ranged forces of the Born charges. Those forces are left out in cells 1, 2, 3, 4 and 5, where the filled and empty levels at that k-point, which may be a defect's, lie within 0.5 eV, and the levels there are smeared by 0.05 eV. A mode's diffusivity sums its couplings to the others by the heat flux, and we gave that sum's delta function a Gaussian's standard deviation of 0.65 to 0.71 meV, which is four spacings of the lower half of the modes. The modes have Bose–Einstein statistics, and the structure is frozen at every temperature. Anharmonicity, the long free paths of sound waves, any electrons' heat and a film's interfaces are left out.", "known_error": "It usually reads low, and it failed its check on changes. For about 35 chalcogenide glasses and films at room temperature, it gave a median of about 0.75 of the measured value, and 0.6 to 1.15 for eight in ten. Most bulk selenides read about 0.7, as did Ge₂Sb₂Te₅, the best-measured film, while one laboratory's films and two Te-rich glasses mostly read high. It followed the changes among bulk Ge–Ga–Se glasses, but among like tellurides it did worse than assuming none. Other temperatures are unchecked, and many such glasses soften or crystallise below 600 K.", "numerical_tests": "In tests on about ten chalcogenide cells, another k-point moved the value at 300 K by up to 4%, and the recommended 500 eV by about 1% at most. Leaving out the Born charges' forces lowered it by 2 to 6%. VASP's force constants, with our own sum, gave 7% more in one cell. Twice the atoms moved GeSe₂'s by −1 ± 3%.", "cautions": ["Some of these results are doubtful; see the notes after them."], "at_300_k_w_per_m_k": 0.168, "its_standard_error_over_the_cells": 0.005, "by_cell_at_300_k_w_per_m_k": {"1": 0.164, "2": 0.187, "3": 0.147, "4": 0.165, "5": 0.17, "6": 0.172}, "thermal_diffusivity_at_300_k_mm2_per_s": 0.137, "by_temperature_w_per_m_k": {"100 K": 0.135, "150 K": 0.15, "200 K": 0.159, "250 K": 0.164, "300 K": 0.168, "400 K": 0.172, "500 K": 0.174, "600 K": 0.176}, "notes_on_the_results": {"cautions": ["In cells 1, 2, 3 and 4, some interpolated modes away from Γ are imaginary, and are left out.", "In cells 1, 3, 4 and 5, halving or doubling the Gaussian changes the value at 300 K by 10 to 14%."]}}, "minimum_thermal_conductivity": {"method": "Cahill and Pohl's formula, for comparison, with the speeds of sound from Voigt's averages of VASP's r²SCAN+rVV10 elastic constants. For those a learned potential proposed how the ions follow a strain.", "known_error": "It reads high. For about 35 chalcogenides, the value at 300 K was a median 1.3 times the measured one, and 1.1 to 2.1 for eight in ten. Such cells' Young's moduli average about 14% under the measured ones, so the speeds are probably a little low.", "longitudinal_and_transverse_speeds_km_per_s": [2.52, 1.3], "at_300_k_w_per_m_k": 0.3, "at_high_temperature_w_per_m_k": 0.3}, "thermodynamics": {"method": "Our harmonic sums over the same r²SCAN+rVV10 modes of our DFT code, at constant volume.", "known_error": "They weren't checked against measurements. They leave out anharmonicity, expansion, the glass transition and the configurational entropy.", "heat_capacity_j_per_g_k": {"100 K": 0.267, "150 K": 0.347, "200 K": 0.403, "250 K": 0.442, "300 K": 0.469, "400 K": 0.5, "500 K": 0.517, "600 K": 0.527}, "vibrational_entropy_at_300_k_j_per_k_and_mole_of_atoms": 30.4, "zero_point_energy_mev_per_atom": 47.9}, "vibrations": {"method": "Our sums over the same harmonic r²SCAN+rVV10 modes and Allen–Feldman diffusivities of our DFT code, with the cells pooled. A participation ratio is 1 where all atoms share a mode's energy equally.", "known_error": "They weren't checked against measurements. In four cells of various glasses, VASP's wavenumbers agreed within about 5 cm⁻¹ (root mean square). So small a cell describes the lowest band poorly, and overstates a localised mode's participation ratio.", "columns": ["per cent of the modes", "their mean diffusivity in mm²/s", "per cent of the conductivity at 300 K", "their mean participation ratio at Γ", "per cent of the infrared intensity at Γ, by the Born charges of cell 6"], "by_wavenumber_per_cm": {"0 to 50": [10.9, 0.373, 34.8, 0.29, 0.4], "50 to 100": [13.8, 0.228, 26.9, 0.34, 1.1], "100 to 150": [12.8, 0.147, 15.7, 0.33, 2.1], "150 to 200": [11.5, 0.098, 9.2, 0.31, 2.5], "200 to 250": [8.0, 0.057, 3.6, 0.26, 2.4], "250 to 300": [5.1, 0.043, 1.6, 0.13, 4.5], "300 to 350": [5.9, 0.03, 1.3, 0.1, 4.7], "350 to 400": [5.1, 0.024, 0.8, 0.13, 2.4], "400 to 450": [7.6, 0.015, 0.7, 0.1, 3.7], "450 to 500": [3.7, 0.068, 1.4, 0.11, 32.7], "500 to 550": [5.6, 0.063, 1.8, 0.14, 24.6], "550 to 600": [7.2, 0.058, 2.0, 0.16, 15.4], "600 to 650": [2.8, 0.031, 0.4, 0.11, 3.7]}}, "run_times": ["r²SCAN+rVV10 relaxation, perturbation theory and Allen–Feldman sums in our DFT code, 5 runs (98 to 102 atoms): 468 to 592 s each on 16 vCPUs (AMD EPYC).", "r²SCAN+rVV10 relaxation, perturbation theory with a field and Allen–Feldman sums in our DFT code (102 atoms): 481 s on 16 vCPUs (AMD EPYC)."]}